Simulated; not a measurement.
{"formula": "AuCN", "space_group": "P6mm", "property": "refractive index and optical absorption", "method": {"name": "r²SCAN+rVV10 by independent particles, moved to HSE06's gap, without excitons, local fields, phonons or spin–orbit coupling", "program": "dft", "known_error": "In our tests on 54 crystals with direct gaps over 1.2 eV, it missed the refractive index measured below the gap by 3% on average, while Abbe numbers were about a quarter too high, and absorption near the edge was often only half the measured."}, "notes": ["Local fields would lower the index and the absorption most for light polarised perpendicular to its chains. If p, d or f levels of Au form a band edge, spin–orbit coupling mixes them, which can shrink the spread between polarisations.", "The onsets share the error of HSE06's gap. In our tests on 150 semiconductors to which it gave 1 to 4 eV, HSE06 missed the measured gap by 0.3 eV on average, and was up to about 1 eV too narrow in ionic ones.", "The remaining notes are on the crystal's structure and ground state.", "With spin–orbit coupling a gap in r²SCAN+rVV10 is usually too narrow, so it needn't be nearer the real one than the gap without."], "caution": "Some of these results are doubtful; see the notes after them.", "values": {"refractive_index_at_long_wavelengths": 2.49, "electronic_permittivity": 6.19, "refractive_index_at_589_nm": 3.09, "refractive_index_at_589_nm_by_polarisation": {"across c": 3.28, "along c": 2.68}, "birefringence_at_long_wavelengths": 0.088, "birefringence_at_589_nm": 0.602, "abbe_number": null, "onset_of_direct_absorption_at_1_per_μm_eV": 2.02, "onset_above_band_gap_eV": 0.49, "onset_of_direct_absorption_at_10_per_μm_eV": 2.23, "direct_absorption_at_589_nm_per_μm": 6.4, "efficiency_of_an_ideal_solar_cell_0.5_μm_thick_by_direct_absorption_percent": 15.7}, "structure": {"cell": {"a": 3.325, "c": 5.073}, "sites": [["Au", "1a", 0, 0, 0], ["C", "1a", 0, 0, 0.3804], ["N", "1a", 0, 0, 0.6082]], "relaxed_in": "r²SCAN+rVV10", "starting_structure": "a calculated one from the Materials Project"}, "ground_state": {"method": "r²SCAN+rVV10", "program": "dft", "energy_above_hull_meV_per_atom": 396, "magnetic_order": "none"}, "notes_on_the_results": {"notes": ["Every transition is moved up by 0.59 eV, which makes the least direct gap 2.02 eV, as in HSE06. The band gap in HSE06 is 1.53 eV, and without phonons nothing is absorbed between the two.", "The transition across r²SCAN+rVV10's least direct gap, at L, is allowed: its Kane energy 2|p|²/m is 3.90 eV, as a mean over polarisations (5.8 across c and 0.00 along c).", "Some polarisation reaches 1 per μm at 2.02 eV, and at 3.28 eV all of them do, a spread of 1.26 eV. By axis, it is first reached at 2.02 eV across c and 3.28 eV along c.", "Up to 9 eV, the mean ε₂, smoothed, has peaks of 5.5 at 4.3 eV, 5.8 at 7.5 eV and 5.5 at 8.0 eV.", "Light of 589 nm lies above the direct gap, so the index there is the real part of a complex one, which we haven't tested and which can change fast with the wavelength. The mean index doesn't rise from 656 nm to 486, where it is 2.84 and 2.83, so it has no Abbe number.", "Sunlight (AM1.5G) offers 27.9 mA/cm² above the band gap of 1.53 eV, of which a film 500 nm thick on a mirror, with no reflection at its front, absorbs 14.0 by direct transitions. With only the radiative loss of a perfect absorber with that gap, a film's efficiency would be 15.7%. With so indirect a gap a real film also absorbs with a phonon's help, as silicon does, and could be far more efficient.", "Spin–orbit coupling, which is left out, narrows the least direct gap by 0.27 eV, and may move the onsets by as much. The absorption at 589 nm could then be much stronger.", "The remaining notes are on the crystal's structure and ground state.", "At its size, the gap in r²SCAN+rVV10 is typically 20 to 40% too narrow, by our tests, and can be under half the real one."]}, "run_times": {"this_property": ["HSE06 single point with band energies (3 atoms, 384 k-points, bands at 2 k-points): 12 s on 16 vCPUs (AMD EPYC).", "r²SCAN+rVV10 single point with independent-particle optics, 2 runs (3 atoms, 486 k-points): 7 s (1 k-point for the optics, 5 empty bands) and 24 s (11 empty bands) on 4 vCPUs (AMD EPYC).", "Together these used 5.3 vCPU-minutes."]}}